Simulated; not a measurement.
{"formula": "Y2Cu2SnGe", "space_group": "P3m1", "property": "orbital make-up of the electronic states", "method": {"name": "r²SCAN, with Löwdin's projections of the states", "program": "our DFT code", "known_error": "In our tests on 61 crystals, our DFT code and VASP agreed within 0.05 eV on a centre and 1 point on a share nine times in ten, but another choice of orbitals often changes a share by 10 to 60% of itself, and typically moves a centre by 0.1 eV, or by 0.3 for an early metal's d and 0.7 for a metal's p."}, "notes": ["Our DFT code projects the states on free atoms' orbitals, made orthogonal by Löwdin's method, and our own script averages over energy, so counts and shares are approximate.", "A shell's centre is the mean energy of the middle 80% of its filled states, over all its element's atoms, and its marks are the means around their 10% and 90% points. Its count includes its share of the bonds, so a formally empty shell has one too.", "Energies are from the Fermi level, and states are counted down to −12 eV, or −17 for Y 4d, Sn 5s, Sn 5p, Ge 4s and Ge 4p. A shell may have gaps between its marks, so its centre is a mean and needn't be a level. Weight in a distant band can pull a mark far out, and the centre too.", "Densities of states are of both spins, and are converged to about 5%, except beside narrow peaks and in dips. Those at the Fermi level are averaged over about 0.1 eV, so beside a steep edge they take in its tail.", "The rest of the states lies in shells that aren't named, such as most elements' outer s, or in no orbital, as between the atoms. Most metals' empty p shells aren't projected on, so their neighbours' counts and shares take in part of that weight.", "The d shell of Y is wide enough to take in part of the neighbours' states, so its weight in the filled states and at the Fermi level can be too high.", "These states are calculated without spin–orbit coupling, which would split Sn 5p."], "structure": {"cell": {"a": 4.383, "c": 7.27}, "sites": [["Y", "1a", 0, 0, 0], ["Y", "1a", 0, 0, 0.4823], ["Cu", "1b", "1/3", "2/3", 0.1949], ["Cu", "1c", "2/3", "1/3", 0.6734], ["Sn", "1b", "1/3", "2/3", 0.762], ["Ge", "1c", "2/3", "1/3", 0.268]], "relaxed_in": "r²SCAN", "starting_structure": "a calculated one from the Open Quantum Materials Database"}, "values": {"filled_shells": {"Y 4d": {"electrons_per_atom": 2.2, "centre_eV": -2.82, "lower_mark_eV": -7.2, "upper_mark_eV": -0.9}, "Cu 3d": {"electrons_per_atom": 9.7, "centre_eV": -3.55, "lower_mark_eV": -4.1, "upper_mark_eV": -2.7}, "Sn 5s": {"electrons_per_atom": 1.3, "centre_eV": -8.14, "lower_mark_eV": -9.0, "upper_mark_eV": -4.4}, "Sn 5p": {"electrons_per_atom": 3.3, "centre_eV": -2.75, "lower_mark_eV": -5.0, "upper_mark_eV": -1.1}, "Ge 4s": {"electrons_per_atom": 1.4, "centre_eV": -9.15, "lower_mark_eV": -9.9, "upper_mark_eV": -5.7}, "Ge 4p": {"electrons_per_atom": 3.3, "centre_eV": -2.94, "lower_mark_eV": -5.1, "upper_mark_eV": -1.3}}, "states_at_the_fermi_level_per_eV_per_atom": 0.12, "mean_states_per_eV_per_atom_in_ranges_from_the_fermi_level": {"−1.5 to 0 eV": 0.37, "−0.3 to 0 eV": 0.074, "0 to 0.3 eV": 0.25, "0 to 1.5 eV": 0.46}, "shares_at_the_fermi_level_percent": {"Y 4d": 61, "Cu 3d": 11, "Sn 5p": 10, "Ge 4p": 9, "the rest": 9}, "states_at_the_fermi_level_per_eV_per_atom_of_its_element": {"Y 4d": 0.22, "Cu 3d": 0.041, "Sn 5s": 0.003, "Sn 5p": 0.073, "Ge 4s": 0.003, "Ge 4p": 0.064}}, "ground_state": {"method": "r²SCAN", "program": "our DFT code", "energy_above_hull_meV_per_atom": 34, "magnetic_order": "none"}, "notes_on_the_results": {"notes": ["Within 1.5 eV of the Fermi level the density of states, per eV and atom and averaged over about 0.1 eV, is highest (1.00) at the lower end of that range. Within 1.5 eV of the Fermi level it is lowest (0.066) at −0.15 eV."]}, "run_times": {"this_property": ["Our DFT code, r²SCAN single point with density of states (6 atoms, 405 k-points, 2,601-point k-mesh for the density of states): 67 s on 4 vCPUs (AMD EPYC)."]}}